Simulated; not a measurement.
{"step": "MoO(CH3)Cl2* → MoOCl2* + CH3*", "face": "Mo(110)", "about": "Part of a network of reactions for the thermal atomic layer deposition of Mo on itself. The slab was cut from the crystal at rev-vdW-DF2's lattice (a = 3.149 Å), and is 6.7 Å thick, with its lowest 50% of atoms held. In rev-vdW-DF2's tests of this slab with Cl, CO and an adatom, a finer k-mesh than the energies' moved an energy of adsorption by up to 0.03 eV (1.5%), a wider cell (where the site was the same) by 0.02 eV (0.8%), and more held layers by 0.02 eV (0.9%), where the percentages are of those energies' mean size. ", "method": "Plane-wave PAW DFT in our DFT code. rev-vdW-DF2 made the structures and vibrations, from starts that learned potentials proposed, and r²SCAN+rVV10, optB88-vdW and RPBE are single points on those structures. optB88-vdW is close kin to rev-vdW-DF2, so their agreement shows little, and RPBE has no dispersion, so it binds large fragments too weakly. A star marks what is adsorbed. Each fragment is alone in its cell on a clean face, where a film that grows is crowded and rough. Energies are electronic, with no zero-point energy unless they say so. The slab is Mo64, with its lowest 32 atoms held, in a cell of 1.12 nm² by 22.5 Å, with a dipole correction. Its k-mesh is 2×2 shifted for structures and 3×3 for energies, which are extrapolated from a Gaussian smearing of 0.2 eV. Each energy had a search for lower electronic states. rev-vdW-DF2's also tested for a magnet, and the other methods have spin only where it found one. Wavenumbers are with the slab held still, so by the reduced mass the stretch of a bond to one of its atoms is too low, by up to about half where that atom is much the lighter. Reactants and products are each at their lowest found, and apart, from runs that aren't among those timed here. Atoms count as bonded within 1.22 times the sum of their covalent radii plus 0.1 Å, and hollows of different stacking aren't told apart.", "search": "The learned potential PET-MAD began 18 scans and 40 guesses with the bonds half made, and refined the lowest, which it also tried at 24 other places. Another learned potential climbed from 32 copies of the lowest tops. A second search began from a low pose of MoO(CH3)Cl2* that DFT had relaxed, and DFT also tried pulling that apart. DFT tried 3 of the lowest paths, and a lower one may exist. Moves between sites and conformers are taken to be faster than the step. One calculator jumped between all these structures, which is the likely cause of any warning on its trajectory's energy.", "known_errors": ["Against 15 barriers of small molecules on Ru, Rh, Ir and NiAl, derived from measurements (three are those of functionals that match molecular beams, one of them RPBE), the mean absolute error was 0.41 eV (46% of the mean size) in rev-vdW-DF2, 0.50 (55%) in r²SCAN+rVV10, 0.35 (39%) in optB88-vdW and 0.16 (18%) in RPBE. On average rev-vdW-DF2 put the 7 from the gas 0.56 eV (77%) too low, the 5 splittings on the surface 0.29 eV (31%) too low and the 3 recombinations 0.28 eV (22%) too high. In rev-vdW-DF2, 29 differences between them of over 0.2 eV (0.87 on average) were 58% off, and 86% had the right sign. So rev-vdW-DF2 missed our pass mark (0.2 eV and 25%, with differences under 50% off and 85% right in sign). RPBE met it. Trends between faces are barely tested. No measured case had a halogen, a precursor or a large ligand, or was on Mo or a silicide.", "In all 26 whole reactions that were checked against tabulated enthalpies (of metal halides, carbonyls and RuO₄), all four methods put the way from the gaseous precursor to the film too far uphill, by a mean 1.6 to 1.9 eV a molecule (47% to 57% of the mean size). Their spread doesn't show this error, and how it's shared among the steps is unknown.", "A random 162 steps were searched again on PET-MAD alone, about three times as hard and from another seed. In rev-vdW-DF2 its top was over 0.1 eV lower (about 14% of a typical barrier) in 24, and that much higher in 11. Only 10 of the lower ones were converged saddles that lead to the products, and those were at most 0.5 eV lower.", "As a test of the program alone, VASP made r²SCAN+rVV10 single points on the same structures for 1099 steps of smaller fragments without spin. Its barriers differed from our DFT code's by a mean 0.004 eV (0.6% of their mean size), and by at most 0.03."], "outcome": "The top is a saddle that was converged on DFT's forces, with a negative curvature along its mode. DFT relaxations from its two sides gave the structures before and after it. Those could stop at 0.05 eV/Å, so either may be a shelf and no true minimum.", "top_above_the_reactants_eV": {"r²SCAN+rVV10": 0.28, "optB88-vdW": 0.37, "RPBE": 0.64}, "reaction_energy_eV": {"rev-vdW-DF2": -0.4, "r²SCAN+rVV10": -0.46, "optB88-vdW": -0.39, "RPBE": -0.31, "range": "0.15 eV, 38% of their mean size (0.07 eV without RPBE)", "signs": "agree"}, "rates": {"about": "By transition-state theory, at kT/h over the highest in free energy of the top and the two sides, with no tunnelling, diffusion or count of equivalent paths. Where two fragments meet, a constant is per site, and is to be multiplied by both coverages. The adsorbate's atoms vibrate harmonically on a rigid slab, with imaginary modes and those under 50 cm⁻¹ raised to that, which understates the entropy of what is loosely bound.", "°C": [200, 300, 400], "forward": {"rev-vdW-DF2_zero_point_change_to_the_top_eV": -0.03, "rev-vdW-DF2_prefactor_over_the_top_at_300_°C_per_s": "2.9e+12", "log10_rate_constant_per_s": {"rev-vdW-DF2": [9.1, 9.7, 10.1], "r²SCAN+rVV10": [9.8, 10.3, 10.6], "optB88-vdW": [8.9, 9.5, 10.0], "RPBE": [6.0, 7.1, 7.9], "range": [3.8, 3.2, 2.7], "range_without_RPBE": [0.9, 0.8, 0.6]}}, "backward": {"rev-vdW-DF2_zero_point_change_to_the_top_eV": -0.01, "rev-vdW-DF2_prefactor_over_the_top_at_300_°C_per_s": "2.4e+12", "log10_rate_constant_per_s": {"rev-vdW-DF2": [4.4, 5.8, 6.8], "r²SCAN+rVV10": [4.5, 5.9, 6.9], "optB88-vdW": [4.4, 5.8, 6.8], "RPBE": [2.3, 4.1, 5.3], "range": [2.2, 1.8, 1.6], "range_without_RPBE": [0.1, 0.1, 0.1]}}}, "in_rev-vdW-DF2": {"apart": {"MoO(CH3)Cl2*": "Mo to 4 Mo; C to 1 Mo; H to 1 Mo; Cl to 1 Mo; Cl to 3 Mo; O to 1 Mo", "MoOCl2*": "Mo to 4 Mo; Cl to 1 Mo (×2); O to 3 Mo", "CH3*": "C to 3 Mo"}, "along_the_path": {"before": {"eV_against_the_top_on_the_structures_mesh": -0.08, "parting_Mo1–C2_Å": 2.34, "bonded": "Mo to 3 Mo; C to 2 Mo; H to 1 Mo; Cl to 3 Mo; Cl to 2 Mo; O to 3 Mo"}, "top": {"eV_against_the_top_on_the_structures_mesh": 0.0, "parting_Mo1–C2_Å": 2.44, "bonded": "Mo to 3 Mo; C to 2 Mo; Cl to 3 Mo; Cl to 1 Mo; O to 3 Mo"}, "after": {"eV_against_the_top_on_the_structures_mesh": -0.62, "parting_Mo1–C2_Å": 4.24, "bonded": "Mo to 4 Mo; C to 3 Mo; Cl to 3 Mo; Cl to 1 Mo; O to 3 Mo"}}, "at_the_top": {"bonds_to_the_slab_Å": {"Mo1–Mo(s)": [2.31, 2.68, 2.88], "C2–Mo(s)": [2.28, 2.61], "Cl6–Mo(s)": [2.62, 2.68, 2.78], "Cl7–Mo(s)": [2.54], "O8–Mo(s)": [2.08, 2.14, 2.2]}, "own_bonds_Å": {"Mo1–C2": 2.44, "Mo1–H3": 2.07, "C2–H3": 1.14, "C2–H4": 1.1, "C2–H5": 1.14, "Mo1–Cl6": 2.62, "Mo1–Cl7": 2.46, "Mo1–O8": 2.07}, "bader_charge_e": -1.96, "bader_charges_e": {"Mo1": 0.86, "C2": -0.47, "H3": -0.04, "H4": 0.04, "H5": -0.03, "Cl6": -0.61, "Cl7": -0.6, "O8": -1.12}, "work_function_eV": {"clean": 4.84, "with_it": 4.38}, "d_band_centre_of_the_bonded_atoms_when_clean_eV": -0.21, "largest_move_of_a_slab_atom_Å": 0.2, "wavenumbers_cm-1": "12i 65 108 124 144 146 178 208 217 237 251 275 334 373 389 485 514 690 1215 1339 1353 2583 2590 2928", "structure_Å": "Mo1 0.00 0.00 1.98; C2 -1.24 -2.09 2.15; H3 -1.12 -1.38 3.03; H4 -0.85 -3.04 2.57; H5 -2.38 -2.19 2.18; Cl6 -2.23 1.35 2.13; Cl7 1.10 2.14 2.50; O8 1.49 -1.31 1.40; Mo(s) -0.09 -2.26 0.19; Mo(s) -1.08 0.40 -0.02; Mo(s) 1.82 0.31 0.04; Mo(s) -2.77 -2.19 0.04; Mo(s) -1.99 2.99 0.03; Mo(s) -3.79 0.42 0.03; Mo(s) 0.83 2.92 0.10; Mo(s) 2.74 -2.28 0.05"}}, "notes": ["Past the top further bonds part, to give MoOCl* + CH3* + Cl*, so the path doesn't end at the equation's products, and any backward rate follows only from detailed balance."], "run_times": ["a search for a fragment's poses with the learned potential PET-MAD (72 atoms): 423 s on 16 vCPUs (AMD EPYC).", "a search for a step's saddles with the learned potential PET-MAD, 2 runs (72 atoms): 1,568 to 1,651 s each on 16 vCPUs (Intel Xeon).", "rev-vdW-DF2 search for a saddle and its ends in our DFT code, with the learned potential PET-MAD choosing the steps, 4 runs (72 atoms): 1,674 to 4,119 s each on 16 vCPUs (AMD EPYC).", "rev-vdW-DF2 relaxation of a slab in our DFT code (64 atoms): 29 s on 16 vCPUs (AMD EPYC).", "rev-vdW-DF2 single point on a slab in our DFT code, with a search for lower electronic states, 3 runs (64 to 72 atoms): 19 to 314 s each on 16 vCPUs (AMD EPYC).", "r²SCAN+rVV10 single point on a slab in our DFT code, with a search for lower electronic states, 2 runs (64 to 72 atoms): 123 to 589 s each on 16 vCPUs (AMD EPYC, Intel Xeon).", "optB88-vdW single point on a slab in our DFT code, with a search for lower electronic states, 2 runs (64 to 72 atoms): 37 to 62 s each on 16 vCPUs (AMD EPYC).", "RPBE single point on a slab in our DFT code, with a search for lower electronic states, 2 runs (64 to 72 atoms): 32 to 50 s each on 16 vCPUs (AMD EPYC).", "searches for saddles and their ends with a learned potential, and not DFT (72 atoms): 22 s on one shared H100.", "rev-vdW-DF2 force constants of an adsorbate by finite differences in our DFT code, 2 runs (72 atoms): 763 to 1,139 s each on 16 vCPUs (AMD EPYC)."]}